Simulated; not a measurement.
{"formula": "Sr2Pb2YCu3O8", "space_group": "Pmna", "property": "effective masses", "method": {"name": "r²SCAN without spin–orbit coupling or phonons, as the bare bands' conductivity masses, averaged over each edge's carriers at 300 K", "program": "The DFT code and BoltzTraP2 26.3.1", "known_error": "We have no test on magnets, whose masses depend strongly on the functional."}, "notes": ["A carrier's mass is the harmonic mean over directions.", "The distance to the next band is the least at one k-point, among the states within 0.1 eV of the edge.", "Spin–orbit coupling on its heavy atoms can change the masses markedly.", "The moments are held in their order, which a real crystal may have lost at 300 K. Another order, even of nearly the same energy, can halve or double a heavy mass.", "Values are capped at 50 mₑ. A heavier mass is only rough, and the interpolation's noise can make it far too light.", "Coordinates of k are in the reciprocal axes of the conventional cell.", "The remaining notes are on the crystal's structure and ground state.", "r²SCAN binds monovalent Cu in oxides too weakly against divalent Cu and the metal, by about 0.1 eV for each Cu atom in our test against measurement. So it makes Cu₂O unstable against CuO and Cu, though the real one is stable.", "r²SCAN can choose the wrong magnetic order, or give one to a crystal that really has none."], "caution": "Some of these results are doubtful; see the notes after them.", "structure": {"cell": {"a": 5.359, "b": 15.749, "c": 5.429}, "sites": [["Sr", "4h", 0, 0.22, 0.0005], ["Pb", "4h", 0, 0.3874, 0.4915], ["Y", "2a", 0, 0, 0], ["Cu", "2d", 0, 0.5, 0], ["Cu", "4h", 0, 0.1035, 0.5003], ["O", "4g", 0.25, 0.0929, 0.25], ["O", "4g", 0.25, 0.9087, 0.25], ["O", "4h", 0, 0.2502, 0.508], ["O", "4h", 0, 0.3847, 0.065]], "relaxed_in": "r²SCAN", "starting_structure": "a calculated one from the Materials Project"}, "values": {"electron_mass_mₑ": 0.94, "electron_masses_by_direction_mₑ": {"along c": 0.7, "along a": 0.71, "along b": 2.8}, "electron_density_of_states_mass_mₑ": 1.5, "effective_density_of_conduction_states_at_300_K_per_cm3": 4.6e+19, "conduction_bottom_at": "zone-boundary point k = (0.5, 0.5, 0.5)", "distance_to_the_next_conduction_band_of_its_spin_eV": 0.0, "hole_mass_mₑ": 0.6, "hole_masses_by_direction_mₑ": {"along c": 0.34, "along a": 0.5, "along b": "over 50"}, "hole_density_of_states_mass_mₑ": 2.0, "effective_density_of_valence_states_at_300_K_per_cm3": 7e+19, "valence_top_at": "zone-boundary point k = (0, 0.5, 0.5)", "distance_to_the_next_valence_band_of_its_spin_eV": 0.0}, "ground_state": {"method": "r²SCAN", "program": "dft", "energy_above_hull_meV_per_atom": 9, "magnetic_order": "antiferromagnetic"}, "notes_on_the_results": {"notes": ["Two bands of one spin meet at the conduction bottom, to within 5 meV.", "Holes, whose edge lies at the zone-boundary point k = (0, 0.5, 0.5): 0.34 mₑ along c, 0.50 along a and over 570 along b, with a harmonic mean of 0.60. Their density-of-states mass, with all bands and valleys, is 1.98 mₑ. At the edge's own wavevector, the next band of its spin lies 0.02 eV lower. Among the states within 0.1 eV of the edge, that vertical distance falls to zero.", "HSE06 puts the valence top at zone-boundary point k = (0.5, 0, 0.5), so the holes' masses may differ from these.", "The gap of these bands, 0.49 eV, is well under HSE06's, 2.43, but HSE06 can overstate the gaps of such compounds, so either may be the nearer.", "The remaining notes are on the crystal's structure and ground state.", "The ground state's band edges weren't searched for again with spin–orbit coupling, so its gap with that may be too wide.", "Without a U, the gap in r²SCAN of a compound with moments on an open d shell can be several times too narrow."]}, "run_times": {"this_property": ["r²SCAN single point with band energies, 9 runs (32 atoms, 100 k-points, spin-polarised): from 42 s (bands at 1 k-point) to 4.3 min (bands at 160 k-points) on 16 vCPUs (AMD EPYC), summing to 28 min.", "BoltzTraP2, band interpolation and Boltzmann transport (32 atoms, 12 bands, 659 irreducible k-points): 12 s on 4 vCPUs (Intel Xeon).", "Together these used 7.6 vCPU-hours."]}}